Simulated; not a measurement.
{"formula": "GdV2Al20", "space_group": "Fd-3m", "property": "relaxed structure and formation energy", "method": {"name": "r²SCAN", "program": "dft", "known_error": "On alloys and other crystals with few anions or none in our tests, it missed measured formation enthalpies by 0.05 eV per atom and volumes by 1.5% on average. Its competing phases and elements may have used one too. Put on one zero, their energies agreed within 0.13 meV per atom in nine of ten, but about one magnetic run in fifty ended in another state."}, "notes": ["A learned potential took the relaxation's first steps, and DFT finished it. No distortion of lower symmetry was looked for, except any that an order of spins or orbitals brings, so the crystal may be unstable against one.", "The hull is built from a list of measured and predicted phases of these elements, in the same method. Most of those were relaxed by a learned potential and then loosely by DFT, which in a few left the potential's cell as it was.", "In our tests the cohesive energies of 22 transition metals missed by 0.4 eV per atom on average, and a compound carries its elements' errors in proportion.", "The states at the Fermi level are averaged over about 0.1 eV.", "A label such as Al1 counts that element's sites, in the structure's order.", "Our list of phases has no other structure of this formula, so none was compared.", "r²SCAN can choose the wrong magnetic order in a metal."], "caution": "Some of these results are doubtful; see the notes after them.", "structure": {"origin_choice": 2, "cell": {"a": 14.405}, "sites": [["Gd", "8a", 0.125, 0.125, 0.125], ["V", "16d", 0.5, 0.5, 0.5], ["Al", "16c", 0, 0, 0], ["Al", "48f", 0.4869, 0.125, 0.125], ["Al", "96g", 0.0588, 0.0588, 0.3257]], "relaxed_in": "r²SCAN", "before_relaxation": {"source": "a calculated one from the Open Quantum Materials Database", "space_group": "Fd-3m", "origin_choice": 2, "cell": {"a": 14.52}, "sites": [["Gd", "8a", 0.125, 0.125, 0.125], ["V", "16d", 0.5, 0.5, 0.5], ["Al", "16c", 0, 0, 0], ["Al", "48f", 0.4862, 0.125, 0.125], ["Al", "96g", 0.059, 0.059, 0.3251]]}}, "values": {"formation_energy_eV_per_atom": -0.213, "energy_above_hull_meV_per_atom": 0, "cohesive_energy_eV_per_atom": 3.92, "band_gap_eV": 0.0, "states_at_fermi_level_per_eV_per_atom": 0.33, "unenhanced_sommerfeld_coefficient_mJ_per_K2_per_mol_of_atoms": 0.79, "density_g_per_cm3": 3.55, "volume_Å3_per_atom": 16.25, "magnetic_order": "antiferromagnetic", "kind_of_order_is_decided_in_this_method": false, "net_moment_μB_per_formula_unit": 0.0, "dimensions_of_bonding": 3, "is_polar": false, "nearest_neighbours_Å": {"V–Al": 2.55, "Al–Al": 2.68, "Gd–Al": 3.12}, "neighbours": {"Gd": "16 Al (4 at 3.12 and 12 at 3.19 Å)", "V": "12 Al (6 at 2.55 and 6 at 2.78 Å) [icosahedron]", "Al1": "12 Al at 3.08 Å and 2 Gd at 3.12 Å", "Al2": "2 V at 2.55 Å and 10 Al (2 at 2.68, 4 at 2.81 and 4 at 2.82 Å)", "Al3": "10 Al at 2.68 to 3.08 Å, 1 V at 2.78 Å and 1 Gd at 3.19 Å"}, "lowest_mixture_of_other_formulas": [{"formula": "Al", "share_of_atoms": 0.478}, {"formula": "VAl3", "space_group": "I4/mmm", "share_of_atoms": 0.348, "formation_energy_eV_per_atom": -0.336, "structure_is_from": "the Materials Project"}, {"formula": "GdAl3", "space_group": "P6_3/mmc", "share_of_atoms": 0.174, "formation_energy_eV_per_atom": -0.454, "structure_is_from": "the Materials Project"}], "energy_above_that_mixture_meV_per_atom": -17}, "notes_on_the_results": {"notes": ["The formation energy is relative to ferromagnetic hcp Gd, bcc V and fcc Al.", "The relaxed crystal is itself among the listed phases, one from OQMD.", "The magnetic order is undecided, since the lowest states are too close to rank with confidence."]}, "run_times": {"relaxation_and_ground_state": ["The learned potential PET-OMat, first guess at the structure, which DFT may not use (46 atoms): 17 s on 4 vCPUs (Intel Xeon).", "r²SCAN single point (46 atoms, 16 k-points, spin-polarised): 26 s on 4 vCPUs (AMD EPYC).", "r²SCAN single point, 8 runs (spin-polarised): from 13 s (46 atoms, 4×4×4 k-mesh, light settings) to 3.0 min (92 atoms, 64 k-points) on 16 vCPUs (AMD EPYC), summing to 6.4 min.", "r²SCAN relaxation (46 atoms, 4×4×4 k-mesh, spin-polarised, 5 steps): 25 s on 16 vCPUs (AMD EPYC).", "r²SCAN single point with band energies (92 atoms, 64 k-points, bands at 66 k-points, spin-polarised): 6.8 min on 16 vCPUs (AMD EPYC).", "Together these used 3.7 vCPU-hours."]}}